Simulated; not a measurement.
{"material": "amorphous SiO₂/largely crystalline HfO₂ with an oxide layer of 75% Rb and 25% Ga", "family": "dipole layers between amorphous silica and largely crystalline hafnia", "design": {"dopant": "Ga", "codopant": "Rb", "share": 75}, "added_cations_1e14_per_cm2": {"Ga": 1.81, "Rb": 5.44}, "method": "Learned potentials made this structure. NEP89 quenched the two films, and PET-MAD relaxed them, and then, with every mass set to 25 u, melted the middle of the stack at 5000 K, held it at 3200 K for 4.5 ps, cooled it to 1400 K in 9 ps and then to 100 K, and relaxed it. r²SCAN at 500 eV (PAW, Γ point, dipole correction) then relaxed it for up to 12 steps, towards 0.12 eV/Å. Atoms tagged 0 stayed where the potentials put them, and those tagged 2 moved as one body. The undoped stacks' and crystalline oxides' values were calculated beforehand in the DFT code, with the same PAW files. A threshold shift is the vacuum step of a blank, which is the same stack with a layer of HfO₂, less this stack's.", "check_against_measurements": "This method missed its check: for six elements, differences between mean shifts were 0.32 V off, where 0.25 was allowed and predicting no change gives 0.44. That supports a large change's direction, and not its size. The other quantities are unchecked. No measured shift was compared for Ga. No measured shift was compared for Rb.", "limits": "There is no silicon channel, gate metal or fixed charge, and the layer was put at the interface by hand. The potentials have no explicit long-range electrostatics. PET-MAD's energies favour large dipoles more than r²SCAN's do, so it probably exaggerates differences between layers. The slab's free faces can set its gap. The melt's height is fixed by an assumed volume for each oxide, which the added thickness mostly repeats.", "note": "This is one small glass. Its step scatters from glass to glass by 0.6 to 1.2 V, depending on the layer, so only the mean of many is a prediction. A state's shares are as the DFT code divides it among the atoms, and another division would give other shares.", "zero_of_the_shifts": "The blank only adds HfO₂ to HfO₂, which should shift nothing, yet its vacuum step lies 0.26 ± 0.05 V from that of the stack with no layer, for an unknown cause. So the zero of these shifts is unsure by about that much, and those from the blank were mostly more negative than the measured ones.", "threshold_shift_of_all_cells_V": {"mean": -1.394, "standard_error": 0.114, "cells": 125, "mean_from_the_stack_with_no_layer": -1.127}, "r2SCAN": {"vacuum_step_hafnia_less_silica_eV": 0.336, "slab_gap_eV": 2.734, "highest_filled_state_shares": {"Si": 0.0, "O": 0.95, "Hf": 0.04, "Rb": 0.0, "Ga": 0.0}, "lowest_empty_state_shares": {"Si": 0.29, "O": 0.67, "Hf": 0.0, "Rb": 0.03, "Ga": 0.0}, "threshold_shift_V": -2.358, "largest_force_left_eV_per_angstrom": 0.452, "dopants": {"Ga": {"effective_coordination_number": 3.45, "oxygen_bond_angstrom": 1.799, "share_of_its_oxygens_on_Si": 0.0, "share_of_its_oxygens_on_Hf": 1.0}, "Rb": {"effective_coordination_number": 6.89, "oxygen_bond_angstrom": 2.971, "share_of_its_oxygens_on_Si": 0.73, "share_of_its_oxygens_on_Hf": 0.48}}, "Si_O_Si_bridges": 43, "oxygens_on_one_Si": 10, "O_O_bonds": 0}, "structure_from_the_learned_potentials": {"cell_angstrom": [10.5, 10.5, 29.0], "elements": "Si O Si O Si O Si Si O O O Si O Si O O O Si O O O O Si O Si O O O O Si O O O O O O Si Si Si Si Si O O O O O Si O O O O O O O O O Si O O O Si Si O O O Si O Si O O Si Si O O Hf Hf O O Hf O Hf O O O O Hf Hf O Hf O Hf O O Hf O O O O O Hf O Hf O O O O Hf O O O O Hf O O Hf O O Hf Hf O O Hf O Hf Hf O Hf O O O Hf O O O Hf O O O O O O Hf Hf O O Rb O Rb Rb O Rb Rb Ga O O Rb O Ga", "tags": "01010000111111011111110110011001001011101000011110000010000101001101001012122112212112211222111221112121111122121111221112221212122122122212122211111111111111", "positions_angstrom": [[3.743, 9.258, 7.149], [5.606, 4.379, 10.209], [0.996, 9.025, 6.308], [3.607, 2.859, 11.068], [5.669, 6.847, 7.315], [3.729, 0.395, 7.363], [1.188, 6.043, 5.988], [9.689, 3.949, 5.757], [0.391, 0.489, 13.356], [0.953, 8.331, 13.882], [8.736, 4.201, 15.689], [8.701, 1.348, 9.221], [1.82, 6.896, 9.801], [1.908, 5.312, 10.106], [6.398, 7.084, 8.74], [0.058, 2.478, 15.167], [5.534, 5.951, 12.417], [9.206, 2.72, 16.181], [0.432, 4.661, 9.751], [9.241, 0.201, 10.206], [8.75, 7.144, 15.646], [1.673, 2.687, 12.955], [3.985, 4.706, 6.11], [7.373, 1.275, 12.144], [2.848, 3.654, 12.368], [5.349, 4.508, 5.184], [6.988, 3.467, 7.018], [8.7, 2.648, 10.182], [3.852, 4.118, 13.468], [10.188, 5.199, 8.423], [9.614, 4.097, 7.384], [9.62, 2.751, 12.66], [8.946, 6.193, 8.707], [3.477, 3.138, 6.348], [2.11, 4.974, 11.673], [4.702, 2.614, 8.43], [6.437, 5.072, 11.458], [9.67, 9.239, 10.693], [4.302, 3.572, 9.728], [4.295, 1.884, 7.045], [8.206, 2.544, 11.811], [2.595, 9.152, 6.0], [4.532, 5.652, 7.36], [8.241, 4.316, 5.052], [0.747, 9.041, 7.918], [3.058, 4.539, 9.26], [10.388, 9.438, 13.653], [8.558, 8.322, 9.949], [9.492, 9.041, 12.27], [8.18, 1.117, 6.013], [0.695, 7.567, 5.641], [9.844, 1.242, 8.023], [0.072, 10.287, 5.82], [0.232, 5.026, 5.171], [0.794, 9.096, 10.341], [2.716, 5.594, 5.585], [6.854, 4.629, 5.866], [5.634, 1.477, 6.233], [7.288, 1.22, 8.424], [7.363, 3.93, 12.143], [9.772, 1.103, 6.371], [8.898, 8.688, 16.186], [5.046, 8.304, 6.813], [3.22, 8.6, 8.542], [7.557, 6.115, 10.877], [7.814, 6.948, 9.544], [6.85, 6.189, 6.376], [1.668, 8.371, 9.137], [0.929, 5.877, 7.599], [10.278, 2.436, 5.573], [0.271, 2.082, 13.602], [7.044, 1.832, 6.928], [7.382, 9.071, 16.689], [3.093, 3.018, 21.936], [7.328, 9.941, 20.024], [1.844, 6.51, 23.522], [5.948, 4.764, 23.946], [6.886, 4.399, 19.837], [3.6, 9.805, 19.239], [0.698, 4.76, 23.948], [1.845, 3.012, 23.522], [3.997, 1.46, 20.241], [8.342, 3.011, 21.936], [8.572, 5.712, 18.069], [6.831, 2.502, 18.111], [9.756, 8.26, 22.418], [7.094, 3.012, 23.523], [5.901, 6.102, 17.637], [1.844, 2.237, 20.194], [0.7, 8.26, 23.942], [4.507, 8.264, 22.418], [5.622, 10.014, 22.132], [4.482, 4.848, 20.379], [7.608, 5.692, 16.391], [9.537, 2.778, 17.778], [0.7, 1.262, 23.945], [8.342, 6.515, 21.936], [10.37, 1.371, 20.301], [0.508, 6.485, 19.118], [4.717, 5.876, 14.316], [3.141, 4.766, 23.894], [5.568, 6.499, 19.599], [0.37, 6.508, 22.132], [4.308, 3.493, 17.962], [1.906, 0.704, 18.857], [1.855, 8.756, 19.45], [0.18, 9.859, 19.08], [9.653, 8.526, 20.291], [0.372, 3.012, 22.132], [3.091, 10.011, 21.934], [3.499, 6.335, 18.532], [9.757, 4.76, 22.419], [9.526, 4.62, 20.379], [5.79, 10.315, 18.84], [6.995, 0.674, 17.222], [7.185, 7.706, 19.766], [8.392, 1.266, 23.894], [1.843, 10.01, 23.519], [9.083, 6.512, 19.728], [4.517, 8.175, 20.299], [3.982, 9.036, 17.499], [9.757, 1.263, 22.418], [5.949, 1.262, 23.947], [7.093, 6.513, 23.521], [5.385, 2.993, 19.516], [3.142, 8.262, 23.893], [2.198, 6.071, 19.926], [3.141, 1.264, 23.887], [5.571, 0.258, 15.916], [8.388, 4.763, 23.891], [4.507, 4.764, 22.419], [7.118, 1.508, 20.392], [8.392, 8.263, 23.894], [8.341, 10.014, 21.937], [8.381, 2.983, 19.586], [5.621, 3.013, 22.134], [3.092, 6.513, 21.936], [5.95, 8.265, 23.945], [8.554, 0.059, 18.659], [0.368, 10.011, 22.132], [6.124, 4.961, 15.203], [4.509, 1.262, 22.416], [7.095, 10.013, 23.523], [5.621, 6.514, 22.131], [10.072, 8.966, 17.304], [9.91, 5.922, 13.223], [3.356, 5.544, 15.763], [1.933, 7.869, 16.327], [1.313, 1.482, 10.229], [5.156, 7.755, 14.928], [5.832, 2.339, 14.236], [6.772, 9.354, 13.138], [4.276, 5.152, 17.256], [1.827, 4.085, 19.642], [8.159, 1.555, 15.836], [0.941, 4.657, 16.981], [9.242, 9.545, 14.825], [5.312, 8.978, 16.251]]}, "structure_after_r2SCAN": {"cell_angstrom": [10.5, 10.5, 29.0], "elements": "Si O Si O Si O Si Si O O O Si O Si O O O Si O O O O Si O Si O O O O Si O O O O O O Si Si Si Si Si O O O O O Si O O O O O O O O O Si O O O Si Si O O O Si O Si O O Si Si O O Hf Hf O O Hf O Hf O O O O Hf Hf O Hf O Hf O O Hf O O O O O Hf O Hf O O O O Hf O O O O Hf O O Hf O O Hf Hf O O Hf O Hf Hf O Hf O O O Hf O O O Hf O O O O O O Hf Hf O O Rb O Rb Rb O Rb Rb Ga O O Rb O Ga", "tags": "01010000111111011111110110011001001011101000011110000010000101001101001012122112212112211222111221112121111122121111221112221212122122122212122211111111111111", "positions_angstrom": [[3.743, 9.258, 7.149], [5.703, 4.343, 10.113], [0.996, 9.025, 6.308], [3.657, 2.838, 11.014], [5.669, 6.847, 7.315], [3.729, 0.395, 7.363], [1.188, 6.043, 5.988], [9.689, 3.949, 5.757], [0.516, 0.395, 13.111], [1.378, 8.256, 13.399], [8.614, 3.724, 15.68], [8.701, 1.354, 9.234], [1.826, 6.89, 9.805], [1.943, 5.304, 10.111], [6.398, 7.084, 8.74], [0.156, 2.255, 15.06], [5.406, 5.922, 12.219], [9.321, 2.319, 16.125], [0.461, 4.666, 9.738], [9.253, 0.223, 10.234], [9.425, 6.782, 15.582], [1.739, 2.635, 12.88], [3.985, 4.706, 6.11], [7.338, 1.33, 12.17], [2.93, 3.603, 12.335], [5.349, 4.508, 5.184], [6.988, 3.467, 7.018], [8.686, 2.664, 10.169], [3.981, 4.021, 13.404], [10.188, 5.199, 8.423], [9.614, 4.097, 7.384], [9.674, 2.681, 12.598], [8.946, 6.193, 8.707], [3.477, 3.138, 6.348], [2.165, 4.931, 11.664], [4.702, 2.614, 8.43], [6.456, 5.078, 11.394], [9.676, 9.239, 10.668], [4.346, 3.583, 9.714], [4.295, 1.884, 7.045], [8.212, 2.561, 11.81], [2.595, 9.152, 6.0], [4.532, 5.652, 7.36], [8.241, 4.316, 5.052], [0.747, 9.041, 7.918], [3.104, 4.564, 9.251], [10.725, 9.289, 13.442], [8.568, 8.367, 9.865], [9.571, 8.932, 12.232], [8.18, 1.117, 6.013], [0.695, 7.567, 5.641], [9.844, 1.242, 8.023], [0.072, 10.287, 5.82], [0.232, 5.026, 5.171], [0.8, 9.116, 10.307], [2.716, 5.594, 5.585], [6.854, 4.629, 5.866], [5.634, 1.477, 6.233], [7.288, 1.22, 8.424], [7.429, 3.989, 12.11], [9.772, 1.103, 6.371], [9.458, 8.345, 16.102], [5.046, 8.304, 6.813], [3.22, 8.6, 8.542], [7.571, 6.174, 10.884], [7.821, 6.976, 9.537], [6.85, 6.189, 6.376], [1.674, 8.364, 9.145], [0.929, 5.877, 7.599], [10.278, 2.436, 5.573], [0.348, 1.963, 13.481], [7.044, 1.832, 6.928], [7.927, 8.663, 16.491], [3.476, 2.49, 21.841], [7.479, 9.425, 20.027], [2.228, 5.982, 23.428], [6.331, 4.237, 23.851], [7.337, 3.802, 19.687], [3.857, 9.408, 19.294], [1.081, 4.233, 23.854], [2.228, 2.484, 23.428], [4.341, 0.948, 20.131], [8.726, 2.484, 21.842], [8.899, 5.398, 17.939], [7.209, 1.826, 18.075], [10.139, 7.732, 22.323], [7.478, 2.485, 23.428], [6.275, 5.626, 17.55], [2.165, 1.883, 20.23], [1.083, 7.733, 23.848], [4.89, 7.736, 22.323], [6.005, 9.486, 22.038], [4.974, 4.306, 20.283], [7.969, 5.5, 16.266], [9.816, 2.348, 17.668], [1.083, 0.735, 23.85], [8.725, 5.988, 21.841], [10.522, 0.928, 20.21], [0.837, 5.952, 18.903], [4.808, 5.865, 14.192], [3.524, 4.238, 23.8], [5.932, 6.002, 19.539], [0.754, 5.981, 22.038], [4.765, 3.015, 17.778], [2.134, 0.136, 19.051], [2.224, 8.115, 19.633], [0.409, 9.41, 19.13], [10.074, 7.92, 20.235], [0.756, 2.485, 22.037], [3.474, 9.484, 21.84], [3.898, 5.917, 18.497], [10.14, 4.233, 22.324], [9.917, 4.073, 20.272], [6.011, 9.675, 18.678], [7.289, 0.029, 17.136], [7.533, 7.205, 19.752], [8.775, 0.738, 23.799], [2.226, 9.483, 23.425], [9.444, 5.96, 19.655], [4.869, 7.687, 20.217], [3.674, 8.92, 17.392], [10.14, 0.735, 22.324], [6.332, 0.735, 23.853], [7.476, 5.985, 23.426], [5.776, 2.478, 19.409], [3.525, 7.735, 23.798], [2.492, 6.076, 19.822], [3.524, 0.736, 23.793], [5.773, -0.081, 15.837], [8.772, 4.236, 23.796], [4.89, 4.236, 22.324], [7.278, 0.945, 20.371], [8.775, 7.735, 23.8], [8.724, 9.486, 21.842], [8.761, 2.362, 19.532], [6.004, 2.485, 22.039], [3.475, 5.985, 21.841], [6.333, 7.738, 23.85], [8.816, -0.525, 18.723], [0.752, 9.484, 22.038], [6.565, 5.429, 14.774], [4.892, 0.735, 22.322], [7.478, 9.485, 23.429], [6.004, 5.987, 22.036], [10.556, 8.659, 17.281], [9.945, 5.836, 12.946], [3.757, 5.149, 15.744], [1.984, 7.246, 15.974], [1.4, 1.411, 10.22], [4.701, 7.795, 14.705], [6.044, 2.45, 14.662], [7.015, 9.456, 13.443], [4.628, 4.727, 17.245], [2.248, 3.621, 19.59], [8.401, 1.049, 15.766], [1.431, 3.967, 17.006], [9.847, 9.258, 14.8], [4.782, 8.969, 16.032]]}, "run_times": ["melt and quench of 2 cells with the learned potential PET-MAD, 64 runs (158 atoms): 2,617 to 5,335 s each on 4 vCPUs (AMD EPYC, Intel Xeon).", "r²SCAN relaxation, 125 runs (158 atoms): 124 to 1,173 s each on 16 vCPUs (AMD EPYC, Intel Xeon).", "HSE06 single point, 4 runs (158 atoms): 615 to 832 s each on 16 vCPUs (Intel Xeon)."]}